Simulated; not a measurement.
{"formula": "Ba2Pt3O8", "space_group": "R-3m", "property": "spin–orbit splittings at the band edges", "method": {"name": "r²SCAN with spin–orbit coupling", "program": "dft", "known_error": "In our tests on 11 semiconductors with no atom heavier than tellurium, r²SCAN's split-off energies were typically 5% under the measured ones (in Carrier and Wei, arXiv:cond-mat/0403409), while its gaps are usually too narrow, and its spin splittings have had only one test against measurement (Sakano et al., arXiv:1205.3005)."}, "notes": ["The bands, and so the gap, were made self-consistent with spin–orbit coupling, with no atom moved.", "The crystal has an inversion, which with time reversal keeps every level twofold, so no band's spins are split.", "Coordinates of k are in the reciprocal axes of the conventional cell."], "caution": "The crystal's structure or ground state is in some doubt; see the notes after the results.", "structure": {"cell": {"a": 6.393, "c": 17.169}, "sites": [["Ba", "6c", 0, 0, 0.3576], ["Pt", "9d", 0.5, 0, 0.5], ["O", "6c", 0, 0, 0.112], ["O", "18h", 0.1458, 0.8542, 0.2274]], "relaxed_in": "r²SCAN", "starting_structure": "a calculated one, made by putting other elements into a structure from the Materials Project or the Crystallography Open Database and relaxing it with the learned potential PET-OMat"}, "values": {"r²SCAN_gap_without_the_coupling_eV": 0.56, "r²SCAN_gap_with_the_coupling_eV": 0.64, "valence_top_at": "Γ", "conduction_bottom_at": "near k = (0.17, 0.22, 0.03)", "valence_spin_splitting_meV": 0, "valence_spin_splitting_coefficient_α_eV_Å": 0, "conduction_spin_splitting_meV": 0, "conduction_spin_splitting_coefficient_α_eV_Å": 0}, "ground_state": {"method": "r²SCAN", "program": "dft", "energy_above_hull_meV_per_atom": 60, "magnetic_order": "none"}, "notes_on_the_results": {"notes": ["Without the coupling, neither edge is a threefold level that lies clear of the other bands, so no split-off energy is given.", "The remaining notes are on the crystal's structure and ground state.", "Another structure of this formula, one from Alexandria in space group C2/m, lies 25 meV per atom below the crystal.", "In our tests on compounds of Rh, Ir, Pd, Pt or Au with oxygen or a halogen, so narrow a gap in r²SCAN was typically 45 to 65% narrower than HSE06's, which may itself be too wide."]}, "run_times": {"this_property": ["r²SCAN+SOC single point with band energies (13 atoms, 108 k-points, with a search for the band edges over many further k-points): 10 s on 16 vCPUs (AMD EPYC)."]}}